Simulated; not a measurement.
{"formula": "Cs2RbIF6", "space_group": "P-1", "property": "Bader charges", "method": {"name": "r²SCAN, with Bader's analysis of the density", "program": "our DFT code", "known_error": "In our tests on over 100 crystals, our DFT code's and VASP's mean charges of an element differed by 0.01 e in the median, and by about 0.3 e at most, in perchlorates, where our DFT code's match a calculation with all the electrons."}, "notes": ["Sites are numbered by element in the order of the structure's list, and are given only where an element's atoms differ by 0.05 e or more.", "A Bader charge is not an oxidation state: in a salt it's usually smaller, and in an alloy it also counts how the atoms share the space.", "Our own script averages the atoms' charges, and gives any maximum of the density on a bond between two like atoms of a non-metal or metalloid to those atoms.", "The values leave out spin–orbit coupling.", "The remaining notes are on the crystal's structure and ground state.", "The gap of a halide in r²SCAN is typically 25 to 35% too narrow, by our tests.", "With spin–orbit coupling a gap in r²SCAN is usually too narrow, so it needn't be nearer the real one than the gap without."], "structure": {"cell": {"a": 5.584, "b": 5.847, "c": 7.606, "alpha": 105.58, "beta": 102.52, "gamma": 94.12}, "sites": [["Cs", "2i", 0.2506, 0.7423, 0.4929], ["Rb", "1a", 0, 0, 0], ["I", "1e", 0.5, 0.5, 0], ["F", "2i", 0.1569, 0.5348, 0.862], ["F", "2i", 0.206, 0.1922, 0.3784], ["F", "2i", 0.4411, 0.144, 0.8644]], "relaxed_in": "r²SCAN", "starting_structure": "a calculated one from the Alexandria database"}, "values": {"mean_charges_e": {"Cs": 0.9, "Rb": 0.91, "I": 1.88, "F": -0.77}, "charges_of_unlike_sites_e": {"F1": -0.71, "F2": -0.89, "F3": -0.71}, "mean_basin_volumes_Å3": {"Cs": 35.5, "Rb": 26.8, "I": 26.6, "F": 17.8}}, "ground_state": {"method": "r²SCAN", "program": "our DFT code", "energy_above_hull_meV_per_atom": 44, "magnetic_order": "none"}, "run_times": {"this_property": ["Our DFT code, r²SCAN single point with Bader charges (10 atoms, 200 k-points): 14 s on 16 vCPUs (Intel Xeon)."]}}